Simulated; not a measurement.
{"formula": "Rb2ReClF5", "space_group": "I4mm", "property": "relaxed structure and formation energy", "method": {"name": "r²SCAN", "program": "dft", "known_error": "On oxides and halides in our tests, it missed measured formation enthalpies by 0.07 eV per atom and volumes by 1% on average. Its competing phases and elements may have used any of our builds. Put on one zero, their energies agreed within 0.13 meV per atom in nine of ten, but about one magnetic run in fifty ended in another state."}, "notes": ["A learned potential took the relaxation's first steps, and DFT finished it. No distortion of lower symmetry was looked for, except any that an order of spins or orbitals brings, so the crystal may be unstable against one.", "The values with spin–orbit coupling rest on a further run, with no atom moved and the spins started along c. All the others leave it out.", "The hull is built from a list of measured and predicted phases of these elements, in the same method. Most of those were relaxed by a learned potential and then loosely by DFT, which in a few left the potential's cell as it was.", "In our tests the cohesive energies of 22 transition metals missed by 0.4 eV per atom on average, and a compound carries its elements' errors in proportion.", "A label such as F1 counts that element's sites, in the structure's order.", "The formation energy is relative to bcc Rb, hcp Re, Cl₂ molecules and F₂ molecules.", "Our list of phases has no other structure of this formula, so none was compared.", "Its gap is called direct or indirect in the zone of the magnetic cell, which is twice as large as the crystal's primitive cell and folds its bands.", "With spin–orbit coupling a gap in r²SCAN is usually too narrow, so it needn't be nearer the real one than the gap without.", "The magnetic orders were compared without spin–orbit coupling, which is strong on Re, and can change which is lowest.", "r²SCAN can choose the wrong magnetic order, or give one to a crystal that really has none."], "caution": "Some of these results are doubtful; see the notes after them.", "structure": {"cell": {"a": 6.535, "c": 8.417}, "sites": [["Rb", "4b", 0, 0.5, 0], ["Re", "2a", 0, 0, 0.2416], ["Cl", "2a", 0, 0, 0.9627], ["F", "2a", 0, 0, 0.4736], ["F", "8c", 0.2122, 0.2122, 0.2461]], "relaxed_in": "r²SCAN", "before_relaxation": {"source": "a calculated one from the Alexandria database", "space_group": "I4mm", "cell": {"a": 6.641, "c": 8.707}, "sites": [["Rb", "4b", 0, 0.5, 0], ["Re", "2a", 0, 0, 0.2395], ["Cl", "2a", 0, 0, 0.9683], ["F", "2a", 0, 0, 0.4677], ["F", "8c", 0.2115, 0.2115, 0.2435]]}}, "values": {"formation_energy_eV_per_atom": -2.549, "energy_above_hull_meV_per_atom": 40, "cohesive_energy_eV_per_atom": 4.19, "band_gap_eV": 2.44, "gap_is_direct": false, "least_direct_gap_eV": 2.47, "density_g_per_cm3": 4.5, "volume_Å3_per_atom": 19.97, "magnetic_order": "antiferromagnetic", "kind_of_order_is_decided_in_this_method": true, "net_moment_μB_per_formula_unit": 0.0, "formation_energy_with_spin_orbit_eV_per_atom": -2.541, "band_gap_with_spin_orbit_eV": 2.18, "dimensions_of_bonding": 3, "is_polar": true, "nearest_neighbours_Å": {"Re–F": 1.95, "Re–Cl": 2.35, "Rb–F": 3.12}, "neighbours": {"Rb": "10 F (4 at 3.12, 4 at 3.17 and 2 at 3.28 Å) and 2 Cl at 3.28 Å [distorted RbF₁₀Cl₂ cuboctahedron]", "Re": "5 F (1 at 1.95 and 4 at 1.96 Å) and 1 Cl at 2.35 Å [ReF₅Cl octahedron]", "Cl": "1 Re at 2.35 Å and 4 Rb at 3.28 Å", "F1": "1 Re at 1.95 Å and 4 Rb at 3.28 Å", "F2": "1 Re at 1.96 Å and 4 Rb (2 at 3.12 and 2 at 3.17 Å)"}, "shortest_distances_of_other_pairs_Å": {"Rb–Re": 3.85}, "lowest_mixture_of_other_formulas": [{"formula": "Rb2ReF6", "space_group": "P-3m1", "share_of_atoms": 0.833, "formation_energy_eV_per_atom": -2.784, "structure_is_from": "the Materials Project"}, {"formula": "Rb2ReCl6", "space_group": "Fm-3m", "share_of_atoms": 0.167, "formation_energy_eV_per_atom": -1.615, "structure_is_by_analogy": true}], "energy_above_that_mixture_meV_per_atom": 40}, "notes_on_the_results": {"notes": ["Without a U, the gap in r²SCAN of a compound with moments on an open d shell can be several times too narrow."]}, "run_times": {"relaxation_and_ground_state": ["The learned potential PET-MAD, first guess at the structure, which DFT may not use (9 atoms): 21 s on 4 vCPUs (AMD EPYC).", "r²SCAN single point, 9 runs: from 7 s (9 atoms, 4×4×4 k-mesh, spin-polarised, light settings) to 27 s (18 atoms, 96 k-points, spin-polarised) on 4 vCPUs (Intel Xeon), summing to 2.2 min.", "r²SCAN relaxation (9 atoms, 75 k-points, spin-polarised, 7 steps): 27 s on 4 vCPUs (Intel Xeon).", "r²SCAN single point with band energies, 2 runs (18 atoms, 96 k-points, spin-polarised): 16 s (bands at 43 k-points) and 20 s (bands at 23 k-points) on 16 vCPUs (Intel Xeon).", "r²SCAN single point with band energies (18 atoms, 3×3×3 k-mesh, bands at 11 k-points, spin-polarised): 32 s on 4 vCPUs (Intel Xeon).", "r²SCAN+SOC single point with band energies, 2 runs (18 atoms, 3×3×3 k-mesh): 29 s (bands at 11 k-points) and 34 s (with a search for the band edges over many further k-points) on 16 vCPUs (Intel Xeon).", "Together these used 41 vCPU-minutes."]}}